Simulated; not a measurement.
{"material": "amorphous Y₀.₉Ga₀.₁O₁.₅ on Si", "family": "amorphous insulators on silicon, germanium and other cubic channels", "design": {"channel": "Si", "host": "Y", "guest": "Ga", "share": 0.1, "nitrogen": 0}, "what": "one cell of amorphous Y₀.₉Ga₀.₁O₁.₅", "formula": "Ga4Y36O60", "method": "Quenched from the melt with the learned potential PET-MAD, which also gave the vibrations, and relaxed with its cell in r²SCAN (our DFT code). The gap with vibrations is from one snapshot, so its difference from the gap at rest is noisy. A gap is at Γ. It passes over one filled level for every 20 anions, and up to as many empty ones that are spread over fewer than ten atoms. The optical permittivity is from r²SCAN in VASP.", "check_against_measurements": {"summary": "This method failed its check, against internal photoemission from one group on 12 channels and photoemission from seven groups on silicon. Between channels, a change in the insulator's conduction edge over the channel's valence edge was 0.68 eV off (root mean square), where 0.5 was allowed and predicting no change gives 0.70. A change of insulator was 0.69 eV off for electrons, against 0.64, and 0.87 for holes, against 0.92. Without silica, both were about twice as far off as predicting no change. Against internal photoemission, the conduction edges of insulators other than silica lay 0.5 eV too low on silicon, on average, and 0.5 eV too high on germanium. Barriers for holes were 0.7 eV too high on average, and Al₂O₃'s and HfO₂'s on silicon 0.9 to 2.3 eV too high. Nine of the alloy channels weren't compared, SiGe among them. The channel's gap, which the barrier for electrons subtracts, is unchecked, as are the density, the permittivity and the bonds.", "properties": {}}, "caveats": ["By our own rule, a cell is partly crystallised if its cations' strongest Bragg peak is over half a perfect crystal's. Glassy ones have 0.15 to 0.4 of it, and some lie between.", "The hybrid's gaps of these glasses can miss those of real films by about 2 eV either way. Silica's is 9.9 eV against a measured 8.9 (Afanas'ev and Stesmans, 2000)."], "quench_ps": 13.8, "partly_crystallised": false, "density_g_cm3": 4.935, "optical_permittivity_zz": 3.702, "gap_ev": {"r2scan": 3.978, "hse06": 4.992, "dielectric_dependent_pbe0": 5.908, "dielectric_dependent_pbe0_with_vibrations": 5.799}, "cations": {"Ga": {"anions_around": 4.0, "median_bond_angstrom": 1.854}, "Y": {"anions_around": 6.222, "median_bond_angstrom": 2.298}}, "largest_force_left_ev_angstrom": 0.029, "structure_from_learned_potential": {"lattice_angstrom": [[11.495, 0.0, 0.0], [0.0, 11.495, 0.0], [0.0, 0.0, 11.495]], "sites_fractional": [["O", 0.912, 0.8832, 0.293], ["Y", 0.1747, 0.6112, 0.3536], ["O", 0.2939, 0.754, 0.3737], ["O", 0.3185, 0.2981, 0.057], ["Y", 0.8812, 0.3687, 0.743], ["Y", 0.4383, 0.459, 0.0607], ["O", 0.0273, 0.6897, 0.4456], ["Y", 0.252, 0.1425, 0.4121], ["O", 0.28, 0.7941, 0.7236], ["O", 0.1302, 0.0177, 0.876], ["Y", 0.9099, 0.6261, 0.5802], ["O", 0.8515, 0.9864, 0.8096], ["Y", 0.1123, 0.845, 0.7984], ["O", 0.7947, 0.7711, 0.6241], ["O", 0.161, 0.6837, 0.8984], ["Y", 0.9784, 0.4722, 0.0914], ["Y", 0.1798, 0.3474, 0.8975], ["Y", 0.2508, 0.862, 0.5328], ["O", 0.5799, 0.5674, 0.1256], ["Y", 0.7159, 0.111, 0.7231], ["O", 0.0556, 0.6587, 0.1963], ["O", 0.8325, 0.3307, 0.1245], ["Y", 0.6777, 0.4659, 0.5245], ["Ga", 0.5274, 0.0351, 0.9875], ["O", 0.6555, 0.8614, 0.4086], ["O", 0.2948, 0.1936, 0.8409], ["O", 0.3727, 0.2865, 0.333], ["O", 0.9218, 0.0543, 0.0794], ["O", 0.5775, 0.3227, 0.1215], ["Y", 0.2406, 0.1185, 0.0235], ["Y", 0.4072, 0.4075, 0.4791], ["O", 0.387, 0.6442, 0.9885], ["Y", 0.7568, 0.1955, 0.4469], ["O", 0.4001, 0.043, 0.3447], ["O", 0.1678, 0.9655, 0.3862], ["O", 0.6725, 0.3489, 0.3759], ["O", 0.6263, 0.0961, 0.3527], ["O", 0.047, 0.3834, 0.2441], ["O", 0.3021, 0.5375, 0.2107], ["Y", 0.8935, 0.6923, 0.306], ["Y", 0.3065, 0.9131, 0.2424], ["Y", 0.51, 0.0212, 0.501], ["Ga", 0.7921, 0.6991, 0.0475], ["O", 0.8111, 0.0267, 0.5454], ["O", 0.5279, 0.4221, 0.6435], ["O", 0.4621, 0.8098, 0.2136], ["Y", 0.7348, 0.9634, 0.253], ["O", 0.1778, 0.1568, 0.2216], ["Y", 0.697, 0.4497, 0.2173], ["Y", 0.4689, 0.8529, 0.7338], ["O", 0.719, 0.8019, 0.1471], ["O", 0.8315, 0.5821, 0.1494], ["O", 0.1621, 0.4829, 0.0315], ["O", 0.9169, 0.7811, 0.9831], ["O", 0.8103, 0.2291, 0.8613], ["O", 0.1804, 0.49, 0.7567], ["O", 0.4479, 0.4412, 0.8678], ["Y", 0.0004, 0.8856, 0.1199], ["Y", 0.1335, 0.3647, 0.5909], ["O", 0.3242, 0.0357, 0.5805], ["O", 0.5596, 0.1634, 0.6159], ["O", 0.2292, 0.4669, 0.4608], ["Ga", 0.7273, 0.8885, 0.5494], ["O", 0.9806, 0.703, 0.7501], ["O", 0.9773, 0.4558, 0.6072], ["Y", 0.4968, 0.1706, 0.2304], ["O", 0.0585, 0.2551, 0.7594], ["Y", 0.8135, 0.8052, 0.8096], ["Y", 0.3253, 0.6126, 0.8102], ["O", 0.0741, 0.2375, 0.0134], ["Y", 0.9645, 0.1167, 0.8985], ["O", 0.4457, 0.838, 0.537], ["O", 0.5161, 0.8926, 0.9211], ["O", 0.5748, 0.15, 0.8796], ["Y", 0.1873, 0.112, 0.6964], ["O", 0.6396, 0.0678, 0.1078], ["O", 0.7949, 0.5826, 0.4226], ["Y", 0.2171, 0.6623, 0.0805], ["O", 0.0962, 0.174, 0.5213], ["Y", 0.4525, 0.2664, 0.7422], ["O", 0.3114, 0.2815, 0.6048], ["O", 0.7616, 0.5211, 0.6946], ["O", 0.6957, 0.6818, 0.9185], ["O", 0.404, 0.0527, 0.0936], ["O", 0.4951, 0.6731, 0.7468], ["Y", 0.7086, 0.2234, 0.022], ["Y", 0.497, 0.7314, 0.386], ["Y", 0.6044, 0.5394, 0.7963], ["Y", 0.5401, 0.7456, 0.0582], ["O", 0.8918, 0.123, 0.337], ["Ga", 0.0572, 0.5815, 0.8265], ["O", 0.9604, 0.4765, 0.8935], ["O", 0.0944, 0.9396, 0.6305], ["O", 0.7747, 0.2757, 0.6167], ["O", 0.6251, 0.9387, 0.6681], ["Y", 0.2289, 0.3586, 0.2096], ["Y", 0.9847, 0.2047, 0.1942], ["O", 0.5252, 0.5516, 0.4316], ["Y", 0.9947, 0.0077, 0.4626], ["O", 0.1863, 0.8703, 0.1015]]}, "structure_after_r2scan": {"lattice_angstrom": [[11.635, -0.116, -0.197], [-0.116, 11.422, -0.33], [-0.197, -0.33, 11.254]], "sites_fractional": [["O", 0.9152, 0.8898, 0.294], ["Y", 0.1294, 0.6051, 0.3518], ["O", 0.2619, 0.7453, 0.3519], ["O", 0.3247, 0.3104, 0.0502], ["Y", 0.88, 0.367, 0.753], ["Y", 0.4655, 0.4525, 0.073], ["O", 0.9862, 0.6866, 0.4299], ["Y", 0.2559, 0.1535, 0.4098], ["O", 0.2749, 0.7859, 0.7047], ["O", 0.1226, 0.0211, 0.8641], ["Y", 0.9022, 0.6071, 0.5744], ["O", 0.8441, 0.9714, 0.814], ["Y", 0.1143, 0.8441, 0.7835], ["O", 0.815, 0.768, 0.617], ["O", 0.1766, 0.6977, 0.9059], ["Y", 0.9796, 0.5006, 0.1009], ["Y", 0.1775, 0.3452, 0.9032], ["Y", 0.2548, 0.8624, 0.5192], ["O", 0.5736, 0.592, 0.1823], ["Y", 0.717, 0.1033, 0.7266], ["O", 0.0774, 0.6779, 0.1706], ["O", 0.8374, 0.3498, 0.1311], ["Y", 0.6587, 0.4497, 0.5383], ["Ga", 0.5273, 0.0421, 0.9808], ["O", 0.6816, 0.849, 0.4076], ["O", 0.2921, 0.1959, 0.836], ["O", 0.3719, 0.2961, 0.3371], ["O", 0.9255, 0.0486, 0.0963], ["O", 0.5818, 0.3324, 0.1543], ["Y", 0.2389, 0.1124, 0.0226], ["Y", 0.3847, 0.4173, 0.4945], ["O", 0.4078, 0.6053, 0.965], ["Y", 0.7541, 0.1876, 0.4576], ["O", 0.4043, 0.0504, 0.3485], ["O", 0.1738, 0.9711, 0.3779], ["O", 0.6663, 0.3314, 0.3829], ["O", 0.641, 0.0771, 0.335], ["O", 0.0595, 0.4207, 0.256], ["O", 0.3302, 0.5393, 0.2266], ["Y", 0.814, 0.73, 0.3345], ["Y", 0.3051, 0.9206, 0.2379], ["Y", 0.5346, 0.9854, 0.4702], ["Ga", 0.7903, 0.7107, 0.0572], ["O", 0.8246, 0.0298, 0.5541], ["O", 0.5055, 0.4057, 0.6628], ["O", 0.4075, 0.779, 0.1699], ["Y", 0.7691, 0.0015, 0.2118], ["O", 0.1735, 0.1804, 0.2318], ["Y", 0.7073, 0.4594, 0.2481], ["Y", 0.4667, 0.8565, 0.7147], ["O", 0.7076, 0.8196, 0.1457], ["O", 0.8294, 0.6065, 0.1688], ["O", 0.1653, 0.4864, 0.0431], ["O", 0.914, 0.7795, 0.988], ["O", 0.8171, 0.2227, 0.8667], ["O", 0.1771, 0.4879, 0.7639], ["O", 0.5919, 0.4094, 0.933], ["Y", 0.0193, 0.8659, 0.1353], ["Y", 0.1213, 0.3616, 0.5934], ["O", 0.3471, 0.0228, 0.6253], ["O", 0.5756, 0.1412, 0.5848], ["O", 0.2149, 0.4906, 0.4846], ["Ga", 0.746, 0.8878, 0.5559], ["O", 0.9873, 0.6929, 0.7504], ["O", 0.9587, 0.4333, 0.5959], ["Y", 0.5124, 0.1827, 0.2446], ["O", 0.0563, 0.2602, 0.7566], ["Y", 0.8155, 0.7873, 0.8096], ["Y", 0.3187, 0.624, 0.7897], ["O", 0.077, 0.2353, 0.0197], ["Y", 0.9559, 0.1035, 0.9144], ["O", 0.4401, 0.8213, 0.5007], ["O", 0.5061, 0.8915, 0.9166], ["O", 0.5667, 0.1379, 0.8558], ["Y", 0.1773, 0.1097, 0.6947], ["O", 0.6484, 0.0951, 0.0865], ["O", 0.7687, 0.5624, 0.4225], ["Y", 0.2491, 0.6566, 0.0907], ["O", 0.0942, 0.1713, 0.5151], ["Y", 0.446, 0.2136, 0.7081], ["O", 0.2985, 0.268, 0.5871], ["O", 0.7575, 0.5269, 0.7025], ["O", 0.6913, 0.6827, 0.9257], ["O", 0.4119, 0.0665, 0.0935], ["O", 0.4897, 0.6742, 0.7421], ["Y", 0.6911, 0.2669, 0.0049], ["Y", 0.4502, 0.6718, 0.3366], ["Y", 0.6016, 0.5371, 0.8043], ["Y", 0.5399, 0.7489, 0.0453], ["O", 0.8904, 0.135, 0.3347], ["Ga", 0.0658, 0.5877, 0.8422], ["O", 0.9638, 0.4875, 0.9023], ["O", 0.0973, 0.9348, 0.6157], ["O", 0.7578, 0.2777, 0.6321], ["O", 0.6303, 0.9249, 0.6606], ["Y", 0.236, 0.3672, 0.2053], ["Y", 0.9855, 0.2246, 0.2004], ["O", 0.5147, 0.5386, 0.4475], ["Y", 0.9969, 0.0081, 0.4522], ["O", 0.1867, 0.9284, 0.0911]]}, "run_times": ["r²SCAN and HSE06 on the channel's crystal in our DFT code (8 atoms): 26 s on 16 vCPUs (Intel Xeon).", "melt, quench and vibrations of the glass with PET-MAD, 6 runs (100 atoms): 735 to 2,559 s each on 4 vCPUs (AMD EPYC, Intel Xeon).", "r²SCAN relaxation of the glass in our DFT code, 6 runs (100 atoms): 115 to 402 s each on 16 vCPUs (AMD EPYC, Intel Xeon).", "levels of the glass in our DFT code, once with HSE06 and twice with dielectric-dependent PBE0, 6 runs (100 atoms): 218 to 368 s each on 16 vCPUs (AMD EPYC).", "melt and quench of the insulator on the channel with PET-MAD, 10 runs (214 atoms): 876 to 2,015 s each on 16 vCPUs (AMD EPYC).", "r²SCAN relaxation of the stack in our DFT code, 10 runs (214 atoms): 129 to 292 s each on 16 vCPUs (AMD EPYC, Intel Xeon)."]}